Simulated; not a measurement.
{"formula": "C14H15BrN2O4", "space_group": "P2_1", "property": "relaxed structure and formation energy", "method": {"name": "r²SCAN+rVV10", "program": "dft", "known_error": "On molecular and organic crystals with hydrogen in our tests, none with a Hubbard U, it put 14 formation energies 0.1 eV per atom below their measured enthalpies, and made volumes 5% too small, on average. Its competing phases and elements may have used any of our builds. Put on one zero, their energies agreed within 0.13 meV per atom in nine of ten, but about one magnetic run in fifty ended in another state."}, "notes": ["The hull is built from a list of measured and predicted phases of these elements, in the same method. Most of those were relaxed by a learned potential and then loosely by DFT, which in a few left the potential's cell as it was.", "The formation energy leaves out zero-point energy, which matters with so much hydrogen.", "The cohesive energy is relative to free atoms, and not to free molecules.", "An organic compound can lie far above the hull and still keep, since its bonds change only over high barriers.", "The groups are judged by their atoms' distances, and leave out bonds to metals.", "A label such as C1 counts that element's sites, in the structure's order.", "The formation energy is relative to graphite, H₂ molecules, O₂ molecules, N₂ molecules and solid Br₂.", "Our list of phases has no other structure of this formula, so none was compared.", "In a crystal of molecules, the gap in r²SCAN+rVV10 was typically 35 to 45% narrower than by G₀W₀ in our tests."], "structure": {"cell": {"a": 8.242, "b": 5.988, "c": 14.705, "beta": 97.76}, "sites": [["C", "2a", 0.017, 0, 0.0783], ["C", "2a", 0.1343, 0.3269, 0.1678], ["C", "2a", 0.1519, 0.5793, 0.5864], ["C", "2a", 0.162, 0.7871, 0.8775], ["C", "2a", 0.1648, 0.7225, 0.5133], ["C", "2a", 0.2032, 0.2059, 0.666], ["C", "2a", 0.2222, 0.367, 0.5899], ["C", "2a", 0.2498, 0.6508, 0.4433], ["C", "2a", 0.3056, 0.2656, 0.7576], ["C", "2a", 0.308, 0.3022, 0.5189], ["C", "2a", 0.3224, 0.4418, 0.4449], ["C", "2a", 0.3279, 0.0609, 0.821], ["C", "2a", 0.4143, 0.1304, 0.9166], ["C", "2a", 0.4233, 0.8914, 0.7791], ["H", "2a", 0.0818, 0.887, 0.1293], ["H", "2a", 0.0997, 0.4262, 0.9496], ["H", "2a", 0.0937, 0.0276, 0.0244], ["H", "2a", 0.0744, 0.1936, 0.6759], ["H", "2a", 0.0826, 0.6331, 0.6404], ["H", "2a", 0.1155, 0.5065, 0.1669], ["H", "2a", 0.1073, 0.8852, 0.51], ["H", "2a", 0.1637, 0.2717, 0.239], ["H", "2a", 0.2369, 0.2876, 0.1312], ["H", "2a", 0.2404, 0.0407, 0.6449], ["H", "2a", 0.2487, 0.3971, 0.7939], ["H", "2a", 0.364, 0.138, 0.5203], ["H", "2a", 0.3879, 0.3869, 0.3898], ["H", "2a", 0.3729, 0.6773, 0.019], ["H", "2a", 0.4271, 0.3246, 0.7474], ["O", "2a", 0.1674, 0.9785, 0.8277], ["O", "2a", 0.2886, 0.6973, 0.9144], ["O", "2a", 0.3385, 0.172, 0.9792], ["O", "2a", 0.4266, 0.6453, 0.0829], ["N", "2a", 0.0102, 0.7121, 0.8779], ["N", "2a", 0.4948, 0.765, 0.7407], ["Br", "2a", 0.2709, 0.8458, 0.343]], "relaxed_in": "r²SCAN+rVV10", "before_relaxation": {"source": "a measured one from the Crystallography Open Database", "space_group": "P2_1", "cell": {"a": 8.422, "b": 6.112, "c": 14.743, "beta": 97.46}, "sites": [["C", "2a", 0.0158, 0, 0.0797], ["C", "2a", 0.1273, 0.3189, 0.1738], ["C", "2a", 0.1529, 0.5549, 0.5873], ["C", "2a", 0.1625, 0.7767, 0.8759], ["C", "2a", 0.1638, 0.6962, 0.5149], ["C", "2a", 0.2093, 0.186, 0.6657], ["C", "2a", 0.225, 0.3483, 0.5901], ["C", "2a", 0.2482, 0.6325, 0.4444], ["C", "2a", 0.3093, 0.2441, 0.7571], ["C", "2a", 0.3093, 0.2898, 0.5184], ["C", "2a", 0.3213, 0.4285, 0.4458], ["C", "2a", 0.3291, 0.0438, 0.8206], ["C", "2a", 0.4102, 0.115, 0.9164], ["C", "2a", 0.4243, 0.8744, 0.7797], ["H", "2a", 0.0646, 0.8934, 0.1246], ["H", "2a", 0.0862, 0.4424, 0.9504], ["H", "2a", 0.0881, 0.0269, 0.0339], ["H", "2a", 0.0953, 0.1765, 0.6752], ["H", "2a", 0.0958, 0.5989, 0.6357], ["H", "2a", 0.1065, 0.4767, 0.1736], ["H", "2a", 0.1138, 0.8357, 0.5134], ["H", "2a", 0.1479, 0.2667, 0.2371], ["H", "2a", 0.221, 0.2895, 0.1426], ["H", "2a", 0.2425, 0.0399, 0.6461], ["H", "2a", 0.256, 0.3633, 0.7871], ["H", "2a", 0.3598, 0.1507, 0.5196], ["H", "2a", 0.3787, 0.3852, 0.3974], ["H", "2a", 0.4, 0.6539, 0.034], ["H", "2a", 0.4161, 0.2969, 0.7457], ["O", "2a", 0.1706, 0.9644, 0.8267], ["O", "2a", 0.2827, 0.6876, 0.9151], ["O", "2a", 0.3366, 0.1571, 0.9774], ["O", "2a", 0.4327, 0.6263, 0.083], ["N", "2a", 0.0125, 0.705, 0.8738], ["N", "2a", 0.4945, 0.7509, 0.7427], ["Br", "2a", 0.2665, 0.8253, 0.3456]]}}, "values": {"formation_energy_eV_per_atom": -0.245, "energy_above_hull_meV_per_atom": 253, "cohesive_energy_eV_per_atom": 4.84, "band_gap_eV": 4.2, "gap_is_direct": false, "least_direct_gap_eV": 4.32, "density_g_per_cm3": 1.64, "volume_Å3_per_atom": 9.99, "magnetic_order": "none", "covalent_groups_of_non_metals_per_formula_unit": {"C14H15BrN2O4": 1}, "dimensions_of_bonding": 0, "is_polar": true, "nearest_neighbours_Å": {"H–O": 1.0, "C–H": 1.08, "C–N": 1.15, "C–O": 1.21, "C–C": 1.39, "C–Br": 1.91}, "neighbours": {"C1 and C2": "3 H at 1.09 Å and 1 N at 1.46 Å", "C3, C5, C10 and C11": "1 H at 1.08 to 1.09 Å and 2 C at 1.39 to 1.40 Å (C–C–C 118 to 122°)", "C4": "2 O at 1.23 and 1.36 Å and 1 N at 1.33 Å", "C6 and C9": "2 H at 1.09 Å (107° apart) and 2 C at 1.50 to 1.54 Å (C–C–C 111 to 114°)", "C7": "3 C (1 at 1.39, 1 at 1.40 and 1 at 1.50 Å)", "C8": "2 C at 1.39 Å (122° apart) and 1 Br at 1.91 Å", "C12": "1 O at 1.43 Å and 3 C (1 at 1.47 and 2 at 1.54 Å)", "C13": "2 O at 1.21 and 1.31 Å (127° apart) and 1 C at 1.54 Å", "C14": "1 N at 1.15 Å and 1 C at 1.47 Å (N–C–C 175°)", "H1, H2, H3, H4, H5, H6, H7, H8, H9, H10, H11, H12, H13 and H15": "1 C at 1.08 to 1.09 Å", "H14": "1 O at 1.00 Å, facing 1 O at 1.60 Å (O–H···O 173°)", "O1": "2 C at 1.36 and 1.43 Å (115° apart)", "O2 and O3": "1 C at 1.21 to 1.23 Å", "O4": "1 H at 1.00 Å and 1 C at 1.31 Å", "N1": "3 C (1 at 1.33 and 2 at 1.46 Å)", "N2": "1 C at 1.15 Å", "Br": "1 C at 1.91 Å"}, "lowest_mixture_of_other_formulas": [{"formula": "C", "share_of_atoms": 0.389}, {"formula": "H2O", "space_group": "R-3", "share_of_atoms": 0.25, "formation_energy_eV_per_atom": -1.067, "structure_is_from": "the Materials Project"}, {"formula": "NH3·H2O", "space_group": "Pbca", "share_of_atoms": 0.194, "formation_energy_eV_per_atom": -0.675}, {"formula": "NH4Br", "space_group": "P-43m", "share_of_atoms": 0.167, "formation_energy_eV_per_atom": -0.6, "structure_is_from": "the Materials Project"}], "energy_above_that_mixture_meV_per_atom": 253}, "measured": ["Measured at 150 K: a = 8.422 Å, b = 6.112 Å, c = 14.743 Å and β = 97.46° (Chem.Commun., 2012; COD 7107452). The relaxed volume is 4.4% smaller. In the measured cell, the relaxed fractional coordinates put every atom but H within 0.13 Å of its measured place, and every H within 0.31 Å. A measured place of H is often rough, above all where it was found with X-rays, which hardly see H and put it too near the atom that it is bonded to."], "notes_on_the_results": {"notes": ["DFT reaches this structure both by itself and after a learned potential has taken the relaxation's first steps. No distortion of lower symmetry was looked for, except any that an order of spins or orbitals brings, so the crystal may be unstable against one.", "The strongest bonds, judged by their lengths, form separate C₁₄H₁₅O₄N₂Br groups, and the shortest contact between those is H–O at 1.60 Å. Between atoms other than H it is O–O at 2.60 Å.", "No moments survive from a start with parallel spins.", "The band gap is indirect, from the zone-boundary point k = (0.5, 0, −0.5) to a point near k = (0, 0.33, 0.43). The least direct gap lies at a point near k = (0.07, 0.33, −0.37). Here k is in the reciprocal axes of the conventional cell."]}, "run_times": {"relaxation_and_ground_state": ["The learned potential PET-MAD, first guess at the structure, which DFT may not use (72 atoms): 60 s on 4 vCPUs (AMD EPYC).", "r²SCAN+rVV10 single point, 2 runs (72 atoms, 18 k-points, spin-polarised): 24 to 46 s each on 16 vCPUs.", "r²SCAN+rVV10 relaxation, 3 runs (72 atoms): from 36 s (60 k-points, 2 steps) to 61 s (18 k-points, 15 steps) on 16 vCPUs (AMD EPYC), summing to 2.2 min.", "r²SCAN+rVV10 single point with band energies, 3 runs (72 atoms, 18 k-points): from 30 s (bands at 32 k-points) to 38 s (bands at 43 k-points) on 16 vCPUs (AMD EPYC), summing to 1.7 min.", "Together these used 86 vCPU-minutes."]}}